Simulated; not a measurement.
{"formula": "KPb2Cl5", "space_group": "P2_1/c", "property": "the gap and the moments in HISS, a hybrid with two range separations", "method": {"name": "a middle-range hybrid, starting from the crystal as relaxed in r²SCAN+rVV10", "program": "dft", "run_in": "HISS", "in_general": "HISS has exact exchange only at middle range (Lucero et al., 2012). Spin–orbit coupling and zero-point motion are left out. Allowing for those, in our tests it usually beat HSE06 in main-group semiconductors above 1.5 eV (tetrahedral ones mostly within 0.3), copper and silver halides, and wide-gap ionic crystals, though there it stays too narrow. Narrower gaps were too wide, and transition-metal oxides' by up to 3 eV. The DFT code gives the levels and the moments, and our own scripts find the band edges among them.", "caveats": ["Spin–orbit coupling, which is left out, may narrow this gap. In our tests on 186 insulators with lead, pooled over methods from PBE and r²SCAN to hybrids and G₀W₀, it took 0.3 eV off the gap in the median, and up to 1.4.", "The authors of HISS fitted its three parameters partly to the band gaps of a small set of solids, and this crystal may have been among them."]}, "notes": ["The DFT code calculated the crystal as relaxed in r²SCAN+rVV10, with no atom moved, in HISS, which has exact exchange only at middle range, on PBE: at most 36%, where two electrons are 0.8 Å apart, and none where they meet or are far apart."], "values": {"band_gap_by_HISS_in_eV": 5.0, "excess_of_the_least_direct_gap_over_the_band_gap_by_HISS_in_eV": 0.13}, "structure": {"cell": {"a": 8.81, "b": 7.871, "c": 12.409, "beta": 89.98}, "sites": [["K", "4e", 0.0088, 0.0513, 0.3302], ["Pb", "4e", 0.2449, 0.5689, 0.4931], ["Pb", "4e", 0.5065, 0.0124, 0.3248], ["Cl", "4e", 0.0422, 0.1786, 0.0843], ["Cl", "4e", 0.2638, 0.6891, 0.7222], ["Cl", "4e", 0.2702, 0.156, 0.8113], ["Cl", "4e", 0.2747, 0.5386, 0.9988], ["Cl", "4e", 0.4571, 0.1671, 0.0978]], "relaxed_in": "r²SCAN+rVV10", "starting_structure": "a measured one from the Crystallography Open Database"}, "notes_on_the_results": {"notes": ["Band gap (HISS): 5.00 eV, indirect, from Γ to a point near k = (0.06, 0.39, 0.33). The least direct gap is 5.13 eV, at a point near k = (0.12, 0.21, 0.14). Spin–orbit coupling, which is left out, may narrow this gap. In our tests on 186 insulators with lead, pooled over methods from PBE and r²SCAN to hybrids and G₀W₀, it took 0.3 eV off the gap in the median, and up to 1.4. r²SCAN+rVV10's own gap is 4.03 eV, and its least direct gap is 4.16 eV. Here k is in the reciprocal axes of the conventional cell."]}, "run_times": {"this_calculation": ["HISS single point with band energies (32 atoms, 8 k-points, bands at 6 k-points): 4.6 min on 32 vCPUs (Intel Xeon)."]}}